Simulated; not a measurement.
{"formula": "CdMn2Cl6", "space_group": "P-31m", "property": "altermagnetism and spin splitting", "method": {"name": "r²SCAN+U+rVV10 (U = 1.7 eV on Mn)", "program": "dft", "known_error": "Its classing of a given order agreed with a second analysis for all 137 antiferromagnets in our tests, so it is as sure as the calculated order and structure."}, "notes": ["These values belong to the calculated collinear order, which may well not be the real one, and another order would have others.", "The remaining notes are on the crystal's structure and ground state.", "In our tests on five chlorides and bromides, the gap in r²SCAN with a U was up to 1.5 eV too narrow.", "r²SCAN+U+rVV10 can choose the wrong magnetic order, or give one to a crystal that really has none."], "caution": "The crystal's structure or ground state is in some doubt; see the notes after the results.", "structure": {"cell": {"a": 6.473, "c": 5.822}, "sites": [["Cd", "1a", 0, 0, 0], ["Mn", "2c", "1/3", "2/3", 0], ["Cl", "6k", 0.3431, 0, 0.2418]], "relaxed_in": "r²SCAN+U+rVV10 (U = 1.7 eV on Mn)", "starting_structure": "a calculated one, made by putting other elements into a structure from the Materials Project or the Crystallography Open Database and relaxing it with the learned potential PET-OMat"}, "values": {"is_altermagnet": false, "largest_spin_moment_within_a_sphere_μB": 4.51}, "ground_state": {"method": "r²SCAN+U+rVV10", "program": "dft", "energy_above_hull_meV_per_atom": 4, "magnetic_order": "antiferromagnetic", "kind_of_order_is_decided_in_this_method": false}, "notes_on_the_results": {"notes": ["In the calculated order, spins are parallel out to 3.74 Å, and opposed in all of the Mn–Mn pairs at 5.82 Å and in none at 6.47 Å. The real crystal's pattern can be another.", "It isn't an altermagnet, since a translation takes one spin's atoms to the other's, which makes the two spins' bands the same at every k-point. None of the orders that were searched is one.", "The remaining notes are on the crystal's structure and ground state.", "The magnetic order is undecided, since the lowest states are too close to rank with confidence.", "The gap depends on the order: in r²SCAN+U+rVV10 and on the same k-points, another state, with a net moment of 10.0 μB per formula unit, has a gap that is 0.12 eV narrower."]}}